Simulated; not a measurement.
{"material": "Immm Ti₃B₄(001) on P6/mmm TaB₂(10-12)", "family": "joints between two conductors", "design": {"substrate": "TaB2", "film": "Ti3B4", "fit": 1}, "method": "One abrupt interface between two stoichiometric slabs in vacuum, at 0 K, with the film strained to the substrate. Indices are on the axes of each space group's standard setting. Each crystal was relaxed beforehand in r²SCAN+rVV10 in VASP. The learned potential PET-MAD ranked its faces and endings, and with D3 chose the arrangement, and but for magnetic metals and some other magnets set the film's thinning and inner displacements and each slab's far face, which DFT holds as they are. r²SCAN+rVV10 in our DFT code (PAW, 480 eV, dipole correction) relaxed up to 6 Å on each side of the interface, and the same atoms of each slab alone, for up to three pairs of endings. The values are those of the pair with the highest work of separation less the cost of its two cuts, which is the potential's less what the bare slabs gain in DFT.", "check_against_measurements": {"summary": "The works were compared with published values for 30 pairs. The 6 pairs of solid elements, whose values rest on estimated surface energies, were 0.27 J/m² off (root mean square), but the 24 of a metal on a carbide, nitride or boride, mostly measured as liquid drops and then raised by 28% (the median by which the solid metals' calculated surface energies exceed their liquids' measured surface tensions), were 1.3 J/m² too high on average, and their differences hardly beat predicting none (1.15 against 1.26 J/m²). The work functions of 41 faces, nearly all of elements, were 0.31 eV off, and 0.11 eV too low on average. Works between other compounds, and the distance, are unchecked. About a fifth of the library was added after this comparison: most of its magnets, ordered alloys and semimetals, every crystal of over 24 atoms, and those with Pr, Nd or a noble gas.", "properties": {"work of separation": {"bar": "missed, with an error in a change of 1.18 J/m², against a bar of 0.45 and 1.44 for predicting no change", "least_change_taken_as_resolved": "1.45 J/m²"}, "contact potential": {"bar": "missed, with an error in a change of 0.41 eV, against a bar of 0.30 and 0.82 for predicting no change", "least_change_taken_as_resolved": "0.45 eV"}}}, "warnings": ["Nothing tests how far the two crystals would react in time, or whether this interface could be grown. Other faces, endings or oxygen contents can give very different values."], "substrate": {"formula": "TaB2", "space_group": "P6/mmm", "lattice_lengths_A": [3.082, 3.082, 3.31], "face": "(10-12)", "cells_in_the_ending": 1, "outer_planes_before_relaxing": "Ta, B at 0.5 Å, B at 0.9 Å, Ta at 1.4 Å", "on_the_relaxed_bare_face": "each element's outermost atom lies at a depth of 0.0 Å for Ta and 0.0 Å for B", "bare_work_function_eV": 4.14}, "film": {"formula": "Ti3B4", "space_group": "Immm", "lattice_lengths_A": [3.033, 3.254, 13.715], "face": "(001)", "cells_in_the_ending": 1, "outer_planes_before_relaxing": "Ti, B at 0.7 Å, B at 1.7 Å, Ti at 2.5 Å", "on_the_relaxed_bare_face": "each element's outermost atom lies at a depth of 0.0 Å for Ti and 0.7 Å for B", "note": "The lattice lengths are the unstrained crystal's, and the bare levels the strained film's.", "bare_work_function_eV": 3.94}, "fit": "2 cells of Ti₃B₄(001) on 1 of TaB₂(10-12), with [100] along [1-210], in 19.4 Å² and 52 atoms; the film is strained by +1.6% and −3.5% in the plane and +1.0% along its normal", "values": {"work_of_separation_J_per_m2": 4.86, "shortest_distance_across_A": 2.42, "contact_potential_eV": -0.2}, "standard_errors": {}, "definitions": {"work_of_separation_J_per_m2": "The energy to part the interface into two relaxed slabs, with the film still strained.", "shortest_distance_across_A": "The shortest distance between an atom of the substrate and one of the film.", "contact_potential_eV": "The film's work function less the substrate's, on the bare faces that join."}, "search": ["the learned potential PET-MAD, with D3's dispersion, relaxed 32 placings of 2 pairs of endings, and has a work of separation of 5.59 J/m² for this one", "TaB₂ ends, before relaxing and in one cell of its face, in Ta, B at 0.5 Å, B at 0.9 Å, Ta at 1.4 Å", "Ti₃B₄ ends, before relaxing and in one cell of its face, in Ti, B at 0.7 Å, B at 1.7 Å, Ti at 2.5 Å"], "other_endings": ["in the same DFT with TaB₂ ending in B, B at 0.5 Å, Ta at 0.9 Å, B at 1.4 Å, which ranks 0.83 J/m² behind: contact potential −1.05 eV and work of separation 4.09 J/m², with a bare work function of 4.99 eV for TaB₂ and B–B nearest across (its joined cell's furthest atom, of B, moved 1.17 Å)"], "bonding": "shortest distance across 2.42 Å (Ti–B, the film's atom first); contacts within 1.17 times their covalent radii and 0.7 Å of both atoms' shortest: Ti–B 15.5 per nm² at 2.42–2.58 Å, B–Ta 5.2 per nm² at 2.49 Å, Ti–Ta 25.8 per nm² at 2.85–3.16 Å", "structure": {"cell_A": [[3.082, 0.0, 0.0], [0.0, 6.281, 0.0], [0.0, 0.0, 38.4]], "symbols": "B B Ta B B Ta B B Ta B B Ta B B Ta B B Ta B B Ta B B Ta Ti B B Ti B B Ti Ti B B Ti B B Ti Ti B B Ti B B Ti Ti B B Ti B B Ti", "substrate_atoms": 24, "positions_from_the_learned_potential_A": [[0.0, 4.45, 7.14], [1.54, 5.24, 7.4], [1.54, 2.97, 7.97], [1.54, 0.52, 8.2], [0.0, 1.27, 8.65], [0.0, 5.21, 9.33], [0.0, 2.79, 9.76], [1.54, 3.58, 10.22], [1.54, 1.2, 10.66], [1.54, 5.12, 11.16], [0.0, 5.88, 11.62], [3.08, 3.49, 12.07], [3.08, 1.1, 12.54], [1.54, 1.85, 13.01], [1.54, 5.74, 13.47], [1.54, 3.37, 13.96], [3.08, 4.12, 14.42], [3.08, 1.75, 14.89], [3.08, 5.63, 15.32], [1.54, 0.14, 15.76], [1.54, 4.04, 16.28], [1.54, 1.71, 16.78], [3.08, 2.43, 17.24], [0.0, 0.12, 17.51], [3.08, 0.26, 31.26], [1.54, 4.97, 30.53], [3.08, 1.83, 29.62], [1.54, 0.26, 28.74], [0.0, 1.83, 27.84], [1.54, 1.83, 26.93], [0.0, 0.26, 26.17], [1.54, 4.97, 24.4], [0.0, 0.27, 23.64], [1.54, 0.27, 22.71], [0.0, 1.83, 21.84], [1.54, 0.28, 20.92], [0.0, 0.27, 20.0], [1.54, 1.92, 19.17], [3.08, 3.4, 31.26], [1.54, 1.83, 30.53], [3.08, 4.97, 29.62], [1.54, 3.4, 28.74], [0.0, 4.97, 27.84], [1.54, 4.97, 26.93], [0.0, 3.4, 26.17], [1.54, 1.83, 24.4], [0.0, 3.4, 23.65], [1.54, 3.4, 22.75], [0.0, 4.98, 21.85], [1.54, 3.39, 20.99], [0.0, 3.4, 20.17], [1.54, 4.92, 19.32]], "relaxed_positions_A": [[0.0, 4.45, 7.14], [1.54, 5.24, 7.4], [1.54, 2.97, 7.97], [1.54, 0.52, 8.2], [0.0, 1.27, 8.65], [0.0, 5.21, 9.33], [0.0, 2.79, 9.76], [1.54, 3.58, 10.22], [1.54, 1.2, 10.66], [1.54, 5.12, 11.16], [0.0, 5.88, 11.62], [3.08, 3.49, 12.07], [3.08, 1.12, 12.54], [1.54, 1.87, 13.0], [1.54, 5.76, 13.46], [1.54, 3.39, 13.95], [3.08, 4.13, 14.42], [3.08, 1.76, 14.86], [3.08, 5.66, 15.34], [1.54, 0.15, 15.78], [1.54, 4.05, 16.25], [1.54, 1.74, 16.82], [3.08, 2.48, 17.28], [0.0, 0.15, 17.52], [3.08, 0.19, 31.28], [1.54, 4.9, 30.56], [3.08, 1.76, 29.64], [1.54, 0.19, 28.76], [-0.0, 1.76, 27.87], [1.54, 1.76, 26.96], [0.0, 0.19, 26.2], [1.54, 4.9, 24.43], [0.0, 0.19, 23.66], [1.54, 0.19, 22.73], [0.0, 1.75, 21.86], [1.54, 0.19, 20.93], [0.0, 0.19, 20.01], [1.54, 1.85, 19.24], [3.08, 3.33, 31.28], [1.54, 1.76, 30.56], [3.08, 4.9, 29.64], [1.54, 3.33, 28.76], [-0.0, 4.9, 27.87], [1.54, 4.9, 26.96], [0.0, 3.33, 26.2], [1.54, 1.76, 24.43], [0.0, 3.33, 23.68], [1.54, 3.33, 22.77], [0.0, 4.9, 21.87], [1.54, 3.32, 21.02], [0.0, 3.33, 20.19], [1.54, 4.84, 19.32]], "largest_force_eV_per_A": 0.069}, "run_times": ["structure search with the learned potential PET-MAD and D3 (52 atoms): 93 s on 16 vCPUs (Intel Xeon).", "r²SCAN+rVV10 relaxation of a slab in our DFT code, 4 runs (24 to 52 atoms): 24 to 151 s each on 16 vCPUs (AMD EPYC, Intel Xeon).", "r²SCAN+rVV10 single point of a slab in our DFT code, 5 runs (24 to 52 atoms): 11 to 50 s each on 16 vCPUs (AMD EPYC).", "r²SCAN+rVV10 relaxation of a slab in our DFT code (28 atoms): 53 s on 16 vCPUs (AMD EPYC)."]}